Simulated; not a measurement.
{"material": "amorphous Si₆₈H₁₈N₁₄ at 2.015 g/cm³", "family": "covalent amorphous films", "design": {"base": "Si", "second": "H", "second_percent": 18, "third": "N", "third_percent": 14, "fourth": null, "fourth_percent": 0, "packing": 85}, "nominal_atomic_percent": {"H": 18.0, "N": 14.0, "Si": 68.0}, "method": "One cell of this glass, which learned potentials quenched from the melt and DFT then relaxed. One cell's values scatter about the glass's. Springs hindered gas molecules from forming while it was hot, and where there is Si they also hinder any O from bonding to C or H. The density is an input. So fast a quench leaves far more dangling bonds than a real film has, and the composition may really crystallise or unmix. VASP then calculated the cells in r²SCAN+rVV10 at one k-point, without spin. A cell counts as relaxed if no force is over 0.15 eV/Å. A learned potential proposes how the ions follow a strain or a field, and directions in which it slides are pinned. That can leave one cell's modulus a fifth too high. The moduli are Voigt's averages, an upper bound. Neighbours are counted within 0.4 Å of the sum of their covalent radii but not across four-membered rings, and their means are over the atoms other than hydrogen. The mean bond length averages each kind of bond's median, and leaves out bonds to hydrogen. The formation energy is from the elements' crystals and molecules, whose runs had their own cutoff and k-meshes, with no correction. The electrons' responses are plain r²SCAN's. The spectrum is of independent electrons on a finer mesh, with the empty bands raised by HSE06's shift. The index is at 633 nm, from ε∞ in a finite field, with that spectrum's dispersion. A defect's absorption can pull a cell's index below √ε∞.", "check_against_measurements": {"summary": "Against measurements on deposited films, at their measured densities, this method's mean error, and its root-mean-square error in a change, were: Young's modulus 15% high and 31% (9 cases, and 4 with no value); index 31% high and 76% (10 cases, and 7 with no value); dielectric constant κ 4% low and 23% (13 cases, and 1 with no value). Over amorphous materials of all sorts, they were 1% high and 2% for 50 bond lengths, and 1% high and 13% for 53 coordination numbers. The index did no better than predicting no change. No formation energy or thermal conductivity was compared.", "properties": {"Young's modulus": {"bar": "missed, with an error in a change of 31%, against a bar of 22% and 143% for predicting no change", "least_change_taken_as_resolved": "37%"}, "dielectric constant κ": {"bar": "missed, with an error in a change of 23%, against a bar of 15% and 40% for predicting no change", "least_change_taken_as_resolved": "27%"}, "mean bond length": {"bar": "missed, with an error in a change of 2.7% among films, against a bar of 2% and 22% for predicting no change", "least_change_taken_as_resolved": "4%"}, "mean coordination number": {"bar": "missed, with an error in a change of 13% (15% among films), against a bar of 10% and 69% for predicting no change", "least_change_taken_as_resolved": "17%"}}, "failed": {"refractive index": "an error in a change of 76%, against a bar of 3.5% and 18% for predicting no change"}}, "atoms_in_the_cell": {"H": 20, "N": 16, "Si": 77}, "density_g_per_cm3": 2.015, "youngs_modulus_gpa": 89.19, "mean_coordination": 3.785, "mean_bond_length_angstrom": 2.225, "formation_energy_ev_per_atom": -0.032, "pressure_gpa": -3.466, "bulk_modulus_gpa": 48.817, "shear_modulus_gpa": 37.303, "failures": [], "structure_from_the_learned_potential": {"cubic_cell_side_angstrom": 12.564, "positions_angstrom": {"H": [[9.033, 4.079, 4.31], [0.332, 7.561, 10.261], [5.457, 0.676, 5.4], [11.765, 12.394, 4.911], [1.348, 12.009, 3.511], [11.28, 10.114, 9.166], [2.791, 9.67, 8.861], [1.537, 8.643, 6.066], [11.857, 10.373, 3.123], [12.362, 7.789, 8.513], [11.336, 8.988, 5.202], [1.839, 5.989, 9.235], [4.117, 9.375, 1.63], [12.053, 6.447, 5.352], [0.78, 9.033, 11.992], [0.529, 8.64, 2.093], [2.352, 7.059, 2.315], [1.328, 10.878, 7.377], [10.098, 11.892, 2.098], [3.483, 9.93, 11.489]], "N": [[0.963, 5.119, 6.977], [12.548, 4.105, 9.415], [0.156, 0.337, 1.402], [9.116, 2.836, 1.172], [0.244, 2.225, 11.641], [3.915, 10.824, 11.723], [6.407, 9.916, 0.403], [9.496, 10.815, 7.339], [2.628, 3.546, 8.707], [0.458, 1.572, 8.78], [1.697, 2.435, 6.3], [11.896, 7.429, 7.686], [2.171, 0.27, 10.536], [9.455, 7.45, 6.232], [1.721, 7.654, 6.188], [11.672, 0.497, 4.154]], "Si": [[5.073, 12.321, 2.606], [1.666, 2.554, 3.1], [4.848, 3.634, 4.945], [6.222, 11.294, 7.668], [3.19, 0.277, 9.051], [4.403, 4.519, 2.752], [8.436, 9.452, 10.54], [9.207, 3.342, 12.063], [10.929, 3.1, 6.342], [2.932, 2.138, 5.054], [10.633, 2.882, 2.049], [4.987, 8.571, 5.455], [4.439, 5.38, 6.519], [10.007, 8.406, 4.867], [4.391, 10.711, 6.3], [6.902, 2.754, 5.892], [10.113, 8.462, 1.135], [8.108, 6.399, 5.806], [1.995, 2.043, 8.012], [0.15, 3.91, 11.18], [0.407, 11.44, 0.435], [11.86, 1.472, 0.389], [9.896, 9.858, 8.641], [3.107, 3.079, 1.344], [8.207, 9.981, 0.332], [2.676, 6.034, 3.351], [6.131, 2.773, 8.15], [0.547, 0.954, 10.414], [9.868, 7.004, 2.977], [10.632, 5.077, 11.413], [0.462, 0.56, 3.073], [2.94, 6.682, 12.104], [10.449, 1.72, 4.376], [2.719, 12.07, 12.024], [2.192, 4.552, 12.249], [11.458, 6.656, 0.327], [7.81, 7.099, 10.647], [6.893, 0.101, 11.031], [4.21, 0.063, 4.849], [6.499, 8.758, 3.626], [0.777, 4.637, 3.65], [2.722, 10.823, 7.915], [4.122, 1.042, 0.747], [5.639, 0.598, 9.033], [7.447, 2.645, 1.663], [12.077, 9.699, 1.812], [6.176, 1.867, 12.367], [7.07, 3.739, 11.269], [9.345, 5.784, 9.454], [8.689, 11.42, 2.226], [5.661, 10.686, 11.54], [9.706, 2.117, 9.975], [6.319, 9.73, 9.507], [9.214, 12.386, 10.262], [8.812, 4.17, 5.801], [6.111, 6.993, 6.889], [6.375, 5.77, 12.081], [6.512, 5.008, 1.886], [0.346, 6.675, 6.534], [5.452, 9.986, 1.884], [5.963, 7.441, 9.198], [8.388, 10.063, 4.265], [4.527, 5.978, 10.479], [8.255, 11.333, 6.357], [11.403, 5.199, 2.327], [0.587, 3.815, 5.885], [4.233, 4.281, 8.624], [7.576, 6.612, 3.401], [10.166, 7.546, 7.829], [3.162, 7.04, 5.41], [1.366, 4.746, 8.613], [11.666, 2.72, 8.693], [8.218, 0.892, 5.078], [8.077, 3.663, 9.172], [0.776, 7.558, 11.688], [7.27, 0.624, 2.944], [11.312, 12.279, 11.42]]}}, "structure_relaxed_by_dft": {"cubic_cell_side_angstrom": 12.564, "positions_angstrom": {"H": [[9.077, 4.078, 4.254], [0.043, 7.945, 10.325], [5.5, 0.668, 5.491], [11.711, 12.228, 4.706], [1.37, 11.965, 3.372], [11.317, 10.048, 9.372], [2.811, 9.691, 8.906], [1.61, 8.687, 6.08], [11.812, 10.409, 3.043], [12.413, 7.984, 8.425], [11.404, 8.992, 5.23], [1.828, 6.06, 9.183], [4.169, 9.344, 1.798], [12.029, 6.492, 5.332], [1.184, 8.733, 12.233], [0.486, 8.614, 2.111], [2.416, 7.042, 2.227], [1.346, 10.854, 7.397], [10.13, 11.9, 2.187], [3.526, 9.956, 11.268]], "N": [[0.949, 5.173, 6.943], [12.557, 4.124, 9.365], [0.132, 0.313, 1.271], [9.109, 2.799, 1.126], [0.19, 2.233, 11.539], [3.928, 10.805, 11.671], [6.405, 9.946, 0.483], [9.312, 11.377, 8.258], [2.627, 3.586, 8.666], [0.464, 1.596, 8.712], [1.704, 2.497, 6.276], [11.906, 7.517, 7.676], [2.191, 0.307, 10.507], [9.468, 7.491, 6.265], [1.735, 7.682, 6.158], [11.694, 0.457, 4.071]], "Si": [[5.096, 12.312, 2.662], [1.709, 2.486, 3.077], [4.855, 3.613, 4.929], [6.17, 11.28, 7.739], [3.196, 0.308, 9.024], [4.412, 4.475, 2.742], [8.413, 9.354, 10.723], [9.152, 3.25, 11.987], [10.97, 3.116, 6.281], [2.937, 2.115, 5.053], [10.626, 2.878, 2.004], [5.005, 8.55, 5.49], [4.452, 5.392, 6.479], [10.075, 8.41, 4.89], [4.404, 10.677, 6.312], [6.937, 2.788, 5.86], [10.104, 8.421, 1.158], [8.138, 6.406, 5.844], [1.997, 2.081, 7.976], [0.044, 3.938, 11.141], [0.388, 11.399, 0.326], [11.807, 1.456, 0.288], [9.898, 9.801, 8.944], [3.174, 2.962, 1.353], [8.202, 9.952, 0.491], [2.71, 6.034, 3.286], [6.133, 2.795, 8.095], [0.551, 0.962, 10.34], [9.892, 7.007, 3.023], [10.534, 5.038, 11.376], [0.468, 0.516, 2.958], [2.471, 6.035, 11.365], [10.494, 1.696, 4.351], [2.732, 12.052, 11.986], [1.759, 4.491, 0.201], [11.382, 6.594, 0.301], [7.763, 7.045, 10.687], [6.954, 0.059, 10.906], [4.25, 0.064, 4.911], [6.588, 8.833, 3.749], [0.82, 4.608, 3.57], [2.744, 10.826, 7.932], [4.184, 0.95, 0.738], [5.609, 0.644, 9.019], [7.462, 2.632, 1.7], [12.06, 9.679, 1.766], [6.257, 1.784, 12.365], [7.011, 3.723, 11.288], [9.308, 5.815, 9.442], [8.738, 11.407, 2.378], [5.686, 10.684, 11.577], [9.698, 2.194, 9.82], [6.344, 9.715, 9.568], [9.228, 12.433, 9.757], [8.863, 4.2, 5.752], [6.14, 6.974, 6.906], [6.343, 5.76, 12.141], [6.536, 5.0, 1.947], [0.339, 6.736, 6.507], [5.49, 10.011, 2.0], [5.967, 7.444, 9.201], [8.499, 10.129, 4.52], [4.589, 5.944, 10.393], [8.289, 11.53, 6.715], [11.397, 5.204, 2.317], [0.601, 3.873, 5.828], [4.247, 4.273, 8.555], [7.596, 6.656, 3.461], [10.174, 7.601, 7.846], [3.164, 7.036, 5.371], [1.358, 4.786, 8.568], [11.687, 2.752, 8.607], [8.255, 0.915, 5.158], [8.021, 3.742, 9.169], [0.652, 7.481, 11.612], [7.293, 0.607, 3.011], [11.299, 12.259, 11.242]]}}, "run_times": ["melt and quenches on learned NEPs in LAMMPS, and an anneal on PET-MAD-S 1.6, 6 runs (112 to 113 atoms): 3,618 to 4,423 s each on 4 vCPUs (AMD EPYC).", "r²SCAN+rVV10 relaxation in VASP, 6 runs (112 to 113 atoms): 311 to 954 s each on 16 vCPUs (AMD EPYC, Intel Xeon).", "r²SCAN response to a field in VASP, 4 runs (112 to 113 atoms): 1,121 to 1,400 s each on 16 vCPUs (AMD EPYC, Intel Xeon).", "r²SCAN+rVV10 force constants in VASP, 4 runs (112 to 113 atoms): 525 to 654 s each on 16 vCPUs (AMD EPYC, Intel Xeon).", "r²SCAN+rVV10 elastic constants in VASP, 6 runs (112 to 113 atoms): 824 to 1,446 s each on 16 vCPUs (AMD EPYC, Intel Xeon).", "HSE06 levels in VASP, 4 runs (112 to 113 atoms): 91 to 118 s each on 16 vCPUs (AMD EPYC, Intel Xeon).", "r²SCAN optical spectrum in VASP, 4 runs (112 to 113 atoms): 460 to 620 s each on 16 vCPUs (AMD EPYC, Intel Xeon).", "r²SCAN response to a field in VASP (again, by damped steps, as the Born charges had missed their sum rule) (112 atoms): 2,930 s on 16 vCPUs (AMD EPYC)."]}